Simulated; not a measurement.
{"formula": "SrRu3Sn6", "space_group": "Cmcm", "property": "Mössbauer parameters", "of": {"nucleus": "119Sn"}, "method": {"name": "r²SCAN", "program": "dft", "known_error": "In our tests its isomer shifts missed 27 measured ones by 0.12 mm/s on average, and its splittings were typically a quarter off, and too large for tin(II)."}, "notes": ["The parameters are for atoms at rest. Velocities are for the γ ray of 23.87 keV. The splitting has the sign of eQVzz, for the excited level's tabulated quadrupole moment Q of −132 mb (Stone, IAEA, INDC(NDS)-0833, 2021). A site's number counts its element's sites in the structure's order.", "The isomer shift is against CaSnO₃ or SnO₂, from the density at the nucleus by a straight line that is fitted to the measured shifts of 27 sites. How well it ranks similar crystals hasn't been tested.", "Spin–orbit coupling is left out, which can move the gradients at and beside Sn. In our tests it moved some heavy elements' by next to nothing, and Bi's in Bi₂Se₃ by over half.", "Where the asymmetry is near 1, the signs and Vzz's axis say little."], "values": {"sites": {"Sn1": {"isomer_shift_mm_per_s": 1.65, "quadrupole_splitting_mm_per_s": -1.72, "Vzz_1e21_V_per_m2": 20.1, "asymmetry": 0.43, "Vzz_axis": "along b"}, "Sn2": {"isomer_shift_mm_per_s": 2.02, "quadrupole_splitting_mm_per_s": 3.59, "Vzz_1e21_V_per_m2": -38.5, "asymmetry": 0.9, "Vzz_axis": "along b (towards a neighbouring Ru)"}, "Sn3": {"isomer_shift_mm_per_s": 2.02, "quadrupole_splitting_mm_per_s": -1.79, "Vzz_1e21_V_per_m2": 19.5, "asymmetry": 0.81, "Vzz_axis": "at 90° to its shortest bond (to Ru)"}, "Sn4": {"isomer_shift_mm_per_s": 2.1, "quadrupole_splitting_mm_per_s": -2.17, "Vzz_1e21_V_per_m2": 26.1, "asymmetry": 0.17, "Vzz_axis": "at 65° to its shortest bond (to Ru)"}}, "mean_isomer_shift_mm_per_s": 1.99}, "structure": {"cell": {"a": 8.077, "b": 26.203, "c": 4.413}, "sites": [["Sr", "4c", 0, 0.0913, 0.25], ["Ru", "4c", 0, 0.537, 0.25], ["Ru", "8g", 0.1887, 0.716, 0.25], ["Sn", "4c", 0, 0.2519, 0.25], ["Sn", "4c", 0, 0.6346, 0.25], ["Sn", "8g", 0.1885, 0.8246, 0.25], ["Sn", "8g", 0.197, 0.4523, 0.25]], "relaxed_in": "r²SCAN", "starting_structure": "a guess, made by putting other elements into another crystal's structure, and relaxing or resizing it with learned potentials"}, "ground_state": {"method": "r²SCAN", "program": "dft", "energy_above_hull_meV_per_atom": 4, "magnetic_order": "none"}, "notes_on_the_results": {"notes": ["By Löwdin's projections, Sn1's valence shell holds 1.32 s and 2.57 p electrons, of which the p orbital along the axis of Vzz holds 0.73 electrons, and the two across it 0.92 each on average; Sn2's valence shell holds 1.41 s and 2.43 p electrons, of which the p orbital along the axis of Vzz holds 1.03 electrons, and the two across it 0.70 each on average; Sn4's valence shell holds 1.44 s and 2.61 p electrons, of which the p orbital along the axis of Vzz holds 0.69 electrons, and the two across it 0.96 each on average. These counts move charge from anions to cations, so they compare only between sites with like neighbours, and to about 0.03 electron. In our tests such counts followed large changes of a gradient, but not always those of about 10%. In a few test crystals an s electron was worth about +3.6 mm/s of shift, and a p electron −0.4."]}, "run_times": {"this_property": ["r²SCAN single point with electric field gradients, 2 runs (20 atoms): 34 s (192 k-points) and 58 s (440 k-points) on 16 vCPUs (Intel Xeon).", "r²SCAN single point (20 atoms, 192 k-points): 58 s on 16 vCPUs (Intel Xeon).", "Together these used 40 vCPU-minutes."]}}